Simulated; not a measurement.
{"formula": "ScMgGaSn", "space_group": "Pmmm", "property": "plasma frequency and Fermi velocity", "method": {"name": "r²SCAN", "program": "The DFT code and BoltzTraP2 26.3.1", "known_error": "In our tests on 28 metals, its plasma frequencies missed the measured ones by 13% in the median and were mostly too high, most of all in the magnets Fe and FeSn, at 1.7 and 2.6 times the measured."}, "notes": ["BoltzTraP2 interpolated the bands from 2783 irreducible k-points. The sums over the Fermi surface are at 300 K, without spin–orbit coupling. The plasma frequency is Drude's, unscreened. All electrons are taken to have one mean free path λ, which isn't calculated. Correlations that make electrons heavier are left out."], "values": {"plasma_frequency_eV": 5.77, "rms_fermi_velocity_1e5_m_per_s": 8.08, "resistivity_times_mean_free_path_1e-16_ohm_m2": 12.5, "lowest_plasma_frequency_eV": 5.66, "highest_plasma_frequency_eV": 5.92, "resistivity_times_mean_free_path_along_best_axis_1e-16_ohm_m2": 11.7, "resistivity_times_mean_free_path_along_worst_axis_1e-16_ohm_m2": 13.2}, "structure": {"cell": {"a": 4.171, "b": 4.385, "c": 4.43}, "sites": [["Sc", "1a", 0, 0, 0], ["Mg", "1g", 0, 0.5, 0.5], ["Ga", "1f", 0.5, 0.5, 0], ["Sn", "1d", 0.5, 0, 0.5]], "relaxed_in": "r²SCAN", "starting_structure": "a calculated one from the Alexandria database"}, "ground_state": {"method": "r²SCAN", "program": "dft", "energy_above_hull_meV_per_atom": 72, "magnetic_order": "none"}, "notes_on_the_results": {"notes": ["The plasma frequency is 5.92 eV along a, 5.72 along b and 5.66 along c, with a root mean square of 5.77. On their own k-mesh, these sums have 0.39 states per eV and atom at the Fermi level.", "The resistivity times λ is 11.7 × 10⁻¹⁶ Ω m² along a, 12.7 along b and 13.2 along c, with a harmonic mean of 12.5."]}, "run_times": {"this_property": ["r²SCAN single point with band energies, 5 runs (4 atoms, 588 k-points): from 11 s (bands at 164 k-points) to 14 s (bands at 320 k-points) on 4 vCPUs (AMD EPYC), summing to 61 s.", "r²SCAN single point with band energies, 2 runs (4 atoms, 588 k-points): 8 s (bands at 1,024 k-points) and 17 s (bands at 2,783 k-points) on 16 vCPUs (AMD EPYC).", "BoltzTraP2, band interpolation and Boltzmann transport, 4 runs (4 atoms, 3 bands): from 6 s (164 irreducible k-points) to 41 s (2,783 irreducible k-points) on 4 vCPUs, summing to 66 s.", "Together these used 15 vCPU-minutes."]}}